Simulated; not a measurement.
{"formula": "CrAsO4", "space_group": "Imma", "property": "electronic permittivity and Born charges", "method": {"name": "HSE06 perturbation theory, with the ions held, on the structure from r²SCAN+U (U = 1 eV on Cr), in its magnetic order and averaged over that order's domains", "program": "dft", "known_error": "In our tests of HSE06 on 15 magnetic insulators, beside four in which it gave no value or didn't finish, the electronic permittivity was typically 6% from the measured one, and no crystal's mean error was much over 10%, except in two compounds of Eu, whose values were 20 and 51% too high."}, "notes": ["The indices and the reflectance, at normal incidence, hold well below the gap and above the vibrations, and the polarisability is by Clausius and Mossotti's relation. A single permittivity is a mean over directions, and the single index and the reflectance follow from the mean electronic permittivity. The principal indices are listed lowest first, and the birefringence is their spread.", "Tensors have x along a and y in the plane of a and b, and a Born tensor is that of the atom at its site's listed position, with a row for each direction of the field. An element's sites are numbered in the structure's order.", "The structure's stability wasn't tested in HSE06.", "The remaining notes are on the crystal's structure and ground state.", "A real form can lie above another if it is made at high pressure or temperature. DFT can also misrank two forms, as r²SCAN puts rutile above anatase, and hcp Co above bcc.", "In our tests on oxides, the gap in r²SCAN with a U missed measured ones by 0.5 eV on average, and was about as often too wide as too narrow.", "r²SCAN+U can choose the wrong magnetic order, or give one to a crystal that really has none."], "caution": "The crystal's structure or ground state is in some doubt; see the notes after the results.", "structure": {"cell": {"a": 10.622, "b": 13.338, "c": 6.499}, "sites": [["Cr", "4a", 0, 0, 0], ["Cr", "8g", 0.25, 0.1357, 0.25], ["As", "4e", 0, 0.25, 0.061], ["As", "8g", 0.25, 0.5742, 0.25], ["O", "8h", 0, 0.144, 0.9248], ["O", "8i", 0.1287, 0.25, 0.2199], ["O", "16j", 0.1357, 0.0184, 0.2078], ["O", "16j", 0.2146, 0.1414, 0.5452]], "relaxed_in": "r²SCAN+U (U = 1 eV on Cr)", "starting_structure": "a calculated one from the Materials Project"}, "values": {"electronic_permittivity": 3.41, "refractive_index": 1.85, "principal_refractive_indices": [1.787, 1.866, 1.886], "birefringence": 0.099, "reflectance_below_the_gap": 0.089, "electronic_polarisability_Å3_per_formula_unit": 8.16, "electronic_permittivity_tensor": [[3.19, 0, 0], [0, 3.56, 0], [0, 0, 3.48]], "born_charges_e": [{"site": "Cr1", "mean": 3.52, "tensor": [[4.43, 0, 0], [0, 3.37, -0.34], [0, 0.6, 2.75]]}, {"site": "Cr2", "mean": 3.4, "tensor": [[2.38, 0, 0.27], [0, 3.8, 0], [0.13, 0, 4.01]]}, {"site": "As1", "mean": 4.0, "tensor": [[4.57, 0, 0], [0, 4.45, 0], [0, 0, 2.96]]}, {"site": "As2", "mean": 3.72, "tensor": [[3.13, 0, 0.46], [0, 3.56, 0], [0.36, 0, 4.48]]}, {"site": "O1", "mean": -1.81, "tensor": [[-1.35, 0, 0], [0, -3.06, -0.32], [0, -0.5, -1.01]]}, {"site": "O2", "mean": -1.99, "tensor": [[-2.52, 0, -0.81], [0, -2.3, 0], [-0.7, 0, -1.15]]}, {"site": "O3", "mean": -1.83, "tensor": [[-2.21, 0, -0.83], [-0.11, -1.81, -0.07], [-0.85, -0.11, -1.47]]}, {"site": "O4", "mean": -1.71, "tensor": [[-0.87, -0.01, 0.06], [0.02, -1.15, 0.49], [0.12, 0.46, -3.12]]}]}, "ground_state": {"method": "r²SCAN+U", "program": "dft", "energy_above_hull_meV_per_atom": 17, "magnetic_order": "ferrimagnetic", "kind_of_order_is_decided_in_this_method": false}, "notes_on_the_results": {"notes": ["The remaining notes are on the crystal's structure and ground state.", "The crystal lies 17 meV per atom above another structure of this formula, one from our own calculations in space group Pbcn.", "The magnetic order is undecided, since the lowest states are too close to rank with confidence.", "The gap depends on the order: in r²SCAN+U and on the same k-points, another state, with opposed spins and no net moment, has a gap that is 0.16 eV narrower."]}, "run_times": {"this_property": ["HSE06 single point (36 atoms, 12 k-points, spin-polarised): 98 s on 16 vCPUs (AMD EPYC).", "HSE06 DFPT permittivity and Born charges with their ground state (36 atoms, 12 k-points, further k-points of its own for the field's response, spin-polarised): 11 min on 32 vCPUs (AMD EPYC).", "Together these used 6.1 vCPU-hours."]}}